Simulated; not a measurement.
{"formula": "Tl2PbTcBr8", "space_group": "P2/m", "property": "effective masses", "method": {"name": "r²SCAN+rVV10 without spin–orbit coupling or phonons, as the bare bands' conductivity masses, averaged over each edge's carriers at 300 K", "program": "The DFT code and BoltzTraP2 26.3.1"}, "notes": ["A carrier's mass is the harmonic mean over directions.", "The distance to the next band is the least at one k-point, among the states within 0.1 eV of the edge.", "Spin–orbit coupling on its heavy atoms can change the masses markedly.", "The moments are held in their order, which a real crystal may have lost at 300 K. Another order, even of nearly the same energy, can halve or double a heavy mass.", "Values are capped at 50 mₑ. A heavier mass is only rough, and the interpolation's noise can make it far too light.", "The remaining notes are on the crystal's structure and ground state.", "Without a U, the gap in r²SCAN+rVV10 of a compound with moments on an open d shell can be several times too narrow.", "r²SCAN+rVV10 can choose the wrong magnetic order, or give one to a crystal that really has none."], "caution": "Some of these results are doubtful; see the notes after them.", "structure": {"cell": {"a": 6.267, "b": 8.462, "c": 7.786, "beta": 87.39}, "sites": [["Tl", "2i", 0, 0.2681, 0], ["Pb", "1g", 0.5, 0, 0.5], ["Tc", "1h", 0.5, 0.5, 0.5], ["Br", "2m", 0.2294, 0, 0.1943], ["Br", "2n", 0.3228, 0.5, 0.2198], ["Br", "4o", 0.2455, 0.2893, 0.6159]], "relaxed_in": "r²SCAN+rVV10", "starting_structure": "a calculated one from the Alexandria database"}, "values": {"electron_mass_mₑ": 7.2, "electron_masses_by_direction_mₑ": {"along [10−1]": 2.8, "along b": 24, "at 13° from [101]": "over 50"}, "electron_density_of_states_mass_mₑ": 7.3, "effective_density_of_conduction_states_at_300_K_per_cm3": 4.9e+20, "distance_to_the_next_conduction_band_of_its_spin_eV": 0.02, "hole_mass_mₑ": 1.2, "hole_masses_by_direction_mₑ": {"at 17° from [101]": 0.73, "along b": 0.98, "at 21° from the normal to the bc plane": 4.8}, "hole_density_of_states_mass_mₑ": 1.5, "effective_density_of_valence_states_at_300_K_per_cm3": 4.5e+19, "distance_to_the_next_valence_band_of_its_spin_eV": 0.2}, "ground_state": {"method": "r²SCAN+rVV10", "program": "dft", "energy_above_hull_meV_per_atom": 107, "magnetic_order": "antiferromagnetic"}, "notes_on_the_results": {"notes": ["Electrons: 2.76 mₑ along [10−1], 24.3 along b and 63 at 13° from [101], with a harmonic mean of 7.16. Their density-of-states mass, with all bands and valleys, is 7.27 mₑ. At the edge's own wavevector, the next band of its spin lies 0.24 eV higher. Among the states within 0.1 eV of the edge, that vertical distance falls to about 0.02 eV.", "The magnetic cell is twice as large as the crystal's primitive cell. That folds the bands, so the next band can be the same one, brought from another wavevector."], "on_the_method": {"known_error": "We have no test on magnets or on bands as narrow as its electrons', whose masses depend strongly on the functional, and whose real carriers often hop as small polarons."}}, "run_times": {"this_property": ["r²SCAN+rVV10 single point with band energies, 7 runs (24 atoms, 60 k-points, spin-polarised): from 18 s (bands at 23 k-points) to 3.6 min (bands at 320 k-points) on 16 vCPUs, summing to 12 min.", "BoltzTraP2, band interpolation and Boltzmann transport (24 atoms, 16 bands, 425 irreducible k-points): 13 s on 4 vCPUs (AMD EPYC).", "Together these used 3.1 vCPU-hours."]}}